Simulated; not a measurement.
{"formula": "Sr12Cu6In", "space_group": "Im-3", "property": "optical response and colour of a metal", "method": {"name": "r²SCAN", "program": "dft", "known_error": "In our tests on 21 metals, its reflectance near 633 nm missed the measured one by 4 percentage points in the median, but by 19 to 28 in copper, TiN and AuAl₂, and in an earlier test by 38 in VN."}, "notes": ["The spectrum is that of independent particles, without local fields or spin–orbit coupling. The free electrons' damping isn't calculated, but taken as 0.1 eV. The transitions between bands are smeared by 0.1 eV, and their lifetimes, which would smooth peaks and dips, are left out.", "A reflectance is a flat surface's at normal incidence, and the colour is that of its mirror reflection in daylight. They and ε are means over polarisations. The film is free-standing and has that mean ε, and the sunlight is AM1.5G. The sphere is far smaller than the wavelength, and a value for a range is a mean over photon energy. The dip is the lowest clear local minimum from 390 to 750 nm, and its place is only rough.", "r²SCAN puts the filled d bands of Cu too high, so any transitions from them begin too low, in a true metal by some tenths of an eV.", "The lowest plasmon is taken as the first energy at which ε₁ rises through zero with an ε₂ under 2, or under 5 if that zero is sharp. The strongest peak of energy loss can lie far higher."], "values": {"unscreened_plasma_energy_of_free_electrons_eV": 1.82, "lowest_plasmon_eV": 6.99, "interband_onset_eV": null, "reflectance_percent": {"450 nm": 47, "550 nm": 59, "633 nm": 57, "650 nm": 54}, "permittivity_at_633_nm": {"ε1": -5.4, "ε2": 13}, "dip_in_reflectance": {"wavelength_nm": 420, "reflectance_percent": 43}, "interband_ε2": {"0.5 eV": 79, "0.75 eV": 45, "1 eV": 25, "1.25 eV": 17, "1.5 eV": 13, "2 eV": 12, "3 eV": 6.0, "5 eV": 2.6}, "plasmonic_quality_−ε1/ε2_at_633_nm": 0.41, "colour_CIELAB": {"L*": 80, "a*": -2, "b*": 10, "C*": 10}, "sunlight_absorbed_by_an_opaque_piece_percent": 41, "daylight_through_a_10_nm_film_percent": 43, "absorption_of_a_small_sphere_in_water_um2_per_um3": {"400 to 700 nm": 36, "700 to 1350 nm": 9.0}, "mean_interband_ε2_from_800_to_2500_nm": 32}, "structure": {"cell": {"a": 11.021}, "sites": [["Sr", "24g", 0, 0.1816, 0.3023], ["Cu", "12e", 0.1085, 0, 0.5], ["In", "2a", 0, 0, 0]], "relaxed_in": "r²SCAN", "starting_structure": "a guess, made by putting other elements into a known structure and scaling its cell"}, "ground_state": {"method": "r²SCAN", "program": "dft", "energy_above_hull_meV_per_atom": 66, "magnetic_order": "none"}, "notes_on_the_results": {"notes": ["The mean ε₁ first rises through zero at 0.16 eV, but with an ε₂ of 202 that is too damped to count as a plasmon. The lowest zero that is sharp, or has little loss, is the plasmon at 6.99 eV.", "The mean ε₂ of the transitions between bands is already over 1 at 0.3 eV, the lowest energy that is looked at, so no onset is given. A clear window, in which it stays under 1 just above the plasmon, is looked for only where the plasmon lies under 5 eV.", "Between 0.5 and 5 eV, a small sphere of it in water absorbs with its most prominent peak at 3.77 eV, where its cross-section for each volume is 114 μm² per μm³ and ε is −2.3 + 3.0i. The sphere's plasmon needs ε₁ near −3.5 and a small ε₂."]}, "run_times": {"this_property": ["r²SCAN single point with independent-particle optics (19 atoms, 5×5×5 k-mesh, 362 bands, k·p interpolation between the k-points): 6.2 min on 4 vCPUs (Intel Xeon)."]}}